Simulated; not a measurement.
{"formula": "LaScRuGe2", "space_group": "I-4m2", "property": "electric field gradients and quadrupole couplings", "method": {"name": "r²SCAN", "program": "dft", "known_error": "In our tests on 74 crystals, 83 quadrupole couplings of various elements lay typically 10% from the measured ones, and within 25% four times in five, though small ones can be far off."}, "notes": ["The gradients are for atoms at rest. Vzz is the tensor's principal value of largest size. A coupling is the size of eQVzz/h, for the isotope's tabulated quadrupole moment Q (Stone, IAEA, INDC(NDS)-0833, 2021)."], "caution": "Some of these results are doubtful; see the notes after them.", "structure": {"cell": {"a": 4.167, "c": 11.715}, "sites": [["La", "2a", 0, 0, 0], ["Sc", "2c", 0, 0.5, 0.25], ["Ru", "2d", 0, 0.5, 0.75], ["Ge", "4e", 0, 0, 0.3894]], "relaxed_in": "r²SCAN", "starting_structure": "a calculated one from the Alexandria database"}, "values": {"sites": {"La": {"Vzz_1e21_V_per_m2": -1.7, "asymmetry": 0.0, "isotope": "139La", "quadrupole_coupling_size_MHz": 8.45, "highest_NQR_line_MHz": 1.81}, "Sc": {"Vzz_1e21_V_per_m2": 1.38, "asymmetry": 0.0, "Vzz_axis": "along c", "isotope": "45Sc", "quadrupole_coupling_size_MHz": 7.35, "highest_NQR_line_MHz": 1.57}, "Ru": {"Vzz_1e21_V_per_m2": 0.06, "asymmetry": 0.0, "isotope": "101Ru", "quadrupole_coupling_size_MHz": 0.658, "highest_NQR_line_MHz": 0.197}, "Ge": {"Vzz_1e21_V_per_m2": -10.8, "asymmetry": 0.69, "isotope": "73Ge", "quadrupole_coupling_size_MHz": 51.0, "highest_NQR_line_MHz": 8.16}}}, "ground_state": {"method": "r²SCAN", "program": "dft", "energy_above_hull_meV_per_atom": 81, "magnetic_order": "none"}, "notes_on_the_results": {"notes": ["At La, Ru and Ge, a coarser mesh of k-points may change the gradient by up to a quarter, or by 0.04 × 10²¹ V/m² where it is small."]}, "run_times": {"this_property": ["r²SCAN single point with electric field gradients, 2 runs (5 atoms): 55 s (4,000 k-points) and 55 s (1,944 k-points) on 4 vCPUs (Intel Xeon)."]}}